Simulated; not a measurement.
{"series": "A vacancy on O's site in In2O3, at each charge, as a scatterer of heat", "what_changes": "the charge", "about": "These values are gathered from the members' own records, and the series may have further members that aren't given here. A pair of members is compared in the methods that have both. The methods disagree on it if two put it in opposite orders, each by more than any stated margin, and it's otherwise too close to tell if one is within that margin. Signs are counted likewise. A percentage is null where the mean size is within the margin. Agreement between methods doesn't show that they're right.", "quantities": [{"quantity": "the thermal resistivity that 1e20 defects per cm³ add at 300 K, in m K/kW", "methods_and_checks": ["Each value is from VASP's force constants in that method, our T-matrix for one defect, and phono3py's Boltzmann equation, with our own sum over the three lowest branches. HSE06 and PBEsol take part of their force constants from r²SCAN, so the three aren't independent. Scattering by free carriers is left out, and for dopants that give them the measured added resistivity is typically four times r²SCAN's. For other impurities r²SCAN's is typically off by a factor of 1.6, either way. Both missed our pass mark of 1.5. Defects nearly always lower the conductivity, so the tally of signs says little here."], "members": [{"member": "a charge of +2", "r²SCAN": 12.4, "HSE06": 12.0, "PBEsol": 12.4}, {"member": "a charge of 0", "r²SCAN": 30.5, "HSE06": 28.2, "PBEsol": 36.3}], "agreement": {"all methods": {"on_each_member's_sign": {"agree": 2, "disagree": 0}, "on_each_pair's_order": {"agree": 1, "disagree": 0}}, "HSE06 against r²SCAN": {"on_each_member's_sign": {"agree": 2, "disagree": 0}, "on_each_pair's_order": {"agree": 1, "disagree": 0}, "mean_difference": -1.35, "mean_absolute_difference_as_percent_of_the_mean_size": 6.3, "mean_absolute_difference_in_changes_between_members_as_percent_of_their_mean_size": 10.5}, "PBEsol against r²SCAN": {"on_each_member's_sign": {"agree": 2, "disagree": 0}, "on_each_pair's_order": {"agree": 1, "disagree": 0}, "mean_difference": 2.9, "mean_absolute_difference_as_percent_of_the_mean_size": 13.5, "mean_absolute_difference_in_changes_between_members_as_percent_of_their_mean_size": 32.0}}}, {"quantity": "the fall in the conductivity, as a mean over directions, at 300 K with 1e20 defects per cm³, in per cent", "methods_and_checks": ["Each value is from VASP's force constants in that method, our T-matrix for one defect, and phono3py's Boltzmann equation, with our own sum over the three lowest branches. HSE06 and PBEsol take part of their force constants from r²SCAN, so the three aren't independent. Scattering by free carriers is left out, and for dopants that give them the measured added resistivity is typically four times r²SCAN's. For other impurities r²SCAN's is typically off by a factor of 1.6, either way. Both missed our pass mark of 1.5. Defects nearly always lower the conductivity, so the tally of signs says little here."], "members": [{"member": "a charge of +2", "r²SCAN": 13.8, "HSE06": 12.8, "PBEsol": 13.2}, {"member": "a charge of 0", "r²SCAN": 28.2, "HSE06": 25.7, "PBEsol": 30.7}], "agreement": {"margin": 1.0, "all methods": {"on_each_member's_sign": {"agree": 2, "disagree": 0}, "on_each_pair's_order": {"agree": 1, "disagree": 0}}, "HSE06 against r²SCAN": {"on_each_member's_sign": {"agree": 2, "disagree": 0}, "on_each_pair's_order": {"agree": 1, "disagree": 0}, "mean_difference": -1.75, "mean_absolute_difference_as_percent_of_the_mean_size": 8.3, "mean_absolute_difference_in_changes_between_members_as_percent_of_their_mean_size": 10.4}, "PBEsol against r²SCAN": {"on_each_member's_sign": {"agree": 2, "disagree": 0}, "on_each_pair's_order": {"agree": 1, "disagree": 0}, "mean_difference": 0.95, "mean_absolute_difference_as_percent_of_the_mean_size": 7.4, "mean_absolute_difference_in_changes_between_members_as_percent_of_their_mean_size": 21.5}}}]}